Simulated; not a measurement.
{"series": "Loss of X from GaIX2 as a radical, in the gas", "what_changes": "the ligand X", "about": "These values are gathered from the members' own records, and the series may have further members that aren't given here. A pair of members is compared in the methods that have both. The methods disagree on it if two put it in opposite orders, each by more than any stated margin, and it's otherwise too close to tell if one is within that margin. Signs are counted likewise. A percentage is null where the mean size is within the margin. Agreement between methods doesn't show that they're right.", "quantities": [{"quantity": "the reaction's enthalpy at 298 K, in kJ/mol", "methods_and_checks": ["Single points, in Gaussian bases, on PBE0-D3(BJ) structures, with shared vibrational and spin–orbit terms. CCSD(T) is in a triple-zeta basis, with MP2's correction to quadruple zeta. A member may never have been made. The check that follows covers only the members that are marked as within it. On 36 measured main-group bond enthalpies (nearly all to H, halogens or alkyls, and none of them to Ga or In), ωB97M-V is off by a mean of 10 kJ/mol (3.1%), and passes the marks that were set beforehand."], "members": [{"member": "GaH2I (X = H)", "ωB97M-V": 320.6, "PBE0-D3(BJ)": 306.7, "r²SCAN-D4": 309.3, "ωB97M(2)": 324.0, "CCSD(T)": 326.1}, {"member": "GaMe2I (X = Me)", "ωB97M-V": 306.8, "PBE0-D3(BJ)": 296.6, "r²SCAN-D4": 281.0, "ωB97M(2)": 312.8, "CCSD(T)": 309.7}, {"member": "GaCl2I (X = Cl)", "ωB97M-V": 391.0, "PBE0-D3(BJ)": 385.8, "r²SCAN-D4": 387.0, "ωB97M(2)": 396.1, "CCSD(T)": 394.1}], "agreement": {"margin": 4.0, "all methods": {"on_each_member's_sign": {"agree": 3, "disagree": 0}, "on_each_pair's_order": {"agree": 3, "disagree": 0}}, "PBE0-D3(BJ) against ωB97M-V": {"on_each_member's_sign": {"agree": 3, "disagree": 0}, "on_each_pair's_order": {"agree": 3, "disagree": 0}, "mean_difference": -9.77, "mean_absolute_difference_as_percent_of_the_mean_size": 2.9, "mean_absolute_difference_in_changes_between_members_as_percent_of_their_mean_size": 10.3}, "r²SCAN-D4 against ωB97M-V": {"on_each_member's_sign": {"agree": 3, "disagree": 0}, "on_each_pair's_order": {"agree": 3, "disagree": 0}, "mean_difference": -13.7, "mean_absolute_difference_as_percent_of_the_mean_size": 4.0, "mean_absolute_difference_in_changes_between_members_as_percent_of_their_mean_size": 25.9}, "ωB97M(2) against ωB97M-V": {"on_each_member's_sign": {"agree": 3, "disagree": 0}, "on_each_pair's_order": {"agree": 3, "disagree": 0}, "mean_difference": 4.83, "mean_absolute_difference_as_percent_of_the_mean_size": 1.4, "mean_absolute_difference_in_changes_between_members_as_percent_of_their_mean_size": 3.1}, "CCSD(T) against ωB97M-V": {"on_each_member's_sign": {"agree": 3, "disagree": 0}, "on_each_pair's_order": {"agree": 3, "disagree": 0}, "mean_difference": 3.83, "mean_absolute_difference_as_percent_of_the_mean_size": 1.1, "mean_absolute_difference_in_changes_between_members_as_percent_of_their_mean_size": 3.1}}}, {"quantity": "the length of the bond that breaks, in Å", "methods_and_checks": ["Relaxed in PBE0-D3(BJ), in the DFT code. On 33 measured gas-phase bond lengths, PBE0-D3(BJ) is off by a mean of 0.009 Å (0.5%), and passes the marks that were set beforehand."], "members": [{"member": "GaH2I (X = H)", "PBE0-D3(BJ)": 1.543}, {"member": "GaMe2I (X = Me)", "PBE0-D3(BJ)": 1.946}, {"member": "GaCl2I (X = Cl)", "PBE0-D3(BJ)": 2.111}]}]}